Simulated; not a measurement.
{"formula": "Bi5Ga3Cl12", "space_group": "R-3c", "property": "refractive index and optical absorption", "method": {"name": "r²SCAN with spin–orbit coupling, by independent particles, with the shift that would give HSE06's gap without the coupling, and without excitons, local fields or phonons", "program": "dft", "known_error": "In our tests it missed 15 measured gaps of compounds of Tl, Pb or Bi by 0.4 eV on average, mostly too low, and eight refractive indices were 4% too high."}, "notes": ["Each transition is smeared by 0.1 eV, which limits how well an onset is placed.", "The remaining notes are on the crystal's structure and ground state.", "A measured crystal that otherwise matches it is reported with a distortion to a lower symmetry, which the calculated one lacks.", "Without spin–orbit coupling, the gap in r²SCAN+rVV10 of a compound of Pb, Bi or Po can be far wider than the real one, as it is in PbTe and Bi₂Te₃.", "With spin–orbit coupling a gap in r²SCAN+rVV10 is usually too narrow, so it needn't be nearer the real one than the gap without."], "caution": "Some of these results are doubtful; see the notes after them.", "values": {"refractive_index_at_long_wavelengths": 2.26, "electronic_permittivity": 5.1, "refractive_index_at_589_nm": 2.55, "refractive_index_at_589_nm_by_polarisation": {"across c": 2.47, "along c": 2.74}, "birefringence_at_long_wavelengths": 0.172, "birefringence_at_589_nm": 0.269, "abbe_number": null, "onset_of_direct_absorption_at_1_per_μm_eV": 2.03, "onset_above_band_gap_eV": 0.01, "onset_of_direct_absorption_at_10_per_μm_eV": 2.9, "direct_absorption_at_589_nm_per_μm": 9.0, "efficiency_of_an_ideal_solar_cell_0.5_μm_thick_by_direct_absorption_percent": 13.4}, "structure": {"cell": {"a": 11.753, "c": 29.934}, "sites": [["Bi", "12c", 0, 0, 0.1714], ["Bi", "18e", 0.1606, 0, 0.25], ["Ga", "18e", 0.5256, 0, 0.25], ["Cl", "36f", 0.0046, 0.4226, 0.1902], ["Cl", "36f", 0.0558, 0.2169, 0.4095]], "relaxed_in": "r²SCAN+rVV10", "starting_structure": "a calculated one from the Materials Project"}, "ground_state": {"method": "r²SCAN+rVV10", "program": "dft", "energy_above_hull_meV_per_atom": 0, "magnetic_order": "none"}, "notes_on_the_results": {"notes": ["Every transition is moved up by 0.38 eV, which without the coupling would make the least direct gap 2.46 eV, as in HSE06. The coupling narrows r²SCAN's least direct gap by 0.43 eV, to 1.66 eV, which the shift makes 2.03 eV. It narrows r²SCAN's band gap by 0.38 eV, and the same change turns the 2.40 eV in HSE06 into 2.02 eV.", "The absorption at 589 nm is rough: near that height above the edge, a sum on this k-mesh without the coupling is up to 30% off the converged absorption. The absorption that is given below without the coupling is the converged one.", "Up to 9 eV, the mean ε₂, smoothed by 0.1 eV, has 5 peaks, of which the lowest in energy and the most prominent are 1.4 at 2.1 eV, 5.4 at 3.1 eV, 8.5 at 4.3 eV and 6.1 at 4.9 eV.", "Light of 589 nm lies above the direct gap, so the index there is the real part of a complex one, which we haven't tested and which can change fast with the wavelength. The mean index rises by 0.0553 from 656 to 486 nm, for an Abbe number of 27.8, which doesn't count, since the crystal absorbs at or near those wavelengths.", "Sunlight (AM1.5G) offers 14.1 mA/cm² above the band gap of 2.02 eV, of which a film 500 nm thick on a mirror, with no reflection at its front, absorbs 8.5. With only the radiative loss of a perfect absorber with that gap, a film's efficiency would be 13.4%.", "Without the coupling, by the same functional and shift, absorption would reach 1 per μm at 2.46 eV, which is 0.06 eV above its band gap of 2.40 eV; the index at 589 nm would be 2.61; a film's efficiency would be 12.8%.", "The remaining notes are on the crystal's structure and ground state.", "The ground state's band edges weren't searched for again with spin–orbit coupling, so its gap with that may be too wide."]}, "run_times": {"this_property": ["r²SCAN single point (40 atoms, 2×2×2 k-mesh): 37 s on 4 vCPUs (Intel Xeon).", "r²SCAN single point (40 atoms, 50 k-points): 36 s on 16 vCPUs (Intel Xeon).", "r²SCAN single point with band energies, 2 runs (40 atoms, 2×2×2 k-mesh): 14 s (bands at 14 k-points) and 39 s (bands at 16 k-points) on 16 vCPUs (Intel Xeon).", "HSE06 single point with band energies (40 atoms, 9 k-points, bands at 4 k-points): 2.2 min on 32 vCPUs (Intel Xeon).", "r²SCAN+SOC single point with band energies (40 atoms, 2×2×2 k-mesh, with a search for the band edges over many further k-points): 72 s on 16 vCPUs (Intel Xeon).", "r²SCAN+SOC single point with independent-particle optics (40 atoms, 3×3×3 k-mesh, 6×6×6 k-mesh for the optics, 812 bands): 22 min on 16 vCPUs (Intel Xeon).", "r²SCAN single point with independent-particle optics (40 atoms, 3×3×3 k-mesh, 6×6×6 k-mesh for the optics, 406 bands): 4.4 min on 16 vCPUs (Intel Xeon).", "r²SCAN single point with independent-particle optics (40 atoms, 16 k-points, 406 bands, k·p interpolation between the k-points): 6.0 min on 4 vCPUs (Intel Xeon).", "Together these used 9.3 vCPU-hours."]}}